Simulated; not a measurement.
{"material": "amorphous Al₀.₈B₀.₂O₁.₀₉N₀.₂₇ on GaN", "family": "amorphous insulators on GaN and silicon carbide", "design": {"channel": "GaN", "host": "Al", "guest": "B", "share": 0.2, "nitrogen": 0.2}, "what": "one cell of amorphous Al₀.₈B₀.₂O₁.₀₉N₀.₂₇", "formula": "Al44B11N15O60", "method": "Quenched from the melt with the learned potential PET-MAD, which also gave the vibrations, and relaxed with its cell in r²SCAN (our DFT code). The gap with vibrations is from one snapshot, so its difference from the gap at rest is noisy. A gap is at Γ. It passes over one filled level for every 20 anions, and up to as many empty ones that are spread over fewer than ten atoms. The optical permittivity is from r²SCAN in VASP.", "check_against_measurements": {"summary": "Barriers for holes were compared with 18 photoemission values from three groups, mostly of simple oxides on GaN. A change of insulator within one group's values was 0.63 eV off, against 1.03 eV for predicting no change, but among the metal oxides alone it was hardly better than predicting no change. Barriers for electrons failed the same check (1.6 eV off, no better than no change), and oxynitrides, the interface's own dipole and the other properties are unchecked.", "properties": {"barrier for holes": {"bar": "missed, with an error in a change of 0.63 eV, where 0.5 was allowed and predicting no change gives 1.03", "least_change_taken_as_resolved": "0.65 eV"}}, "failed": {"barrier for electrons": "an error in a change of 1.63 eV, against a bar of 0.50 and 1.60 for predicting no change"}}, "known_limit": "Against 12 measured cases on GaN and SiC, ten of this method's conduction edges were within about 0.8 eV, as often high as low. MgO's was about 3 eV too low, and that of an oxide of Al and Ti 1.5 eV too high. So a change in the barrier for electrons between insulators was no better than predicting none.", "caveats": ["By our own rule, a cell is partly crystallised if its cations' strongest Bragg peak is over half a perfect crystal's. Glassy ones have 0.15 to 0.4 of it, and some lie between.", "The hybrid's gaps of these glasses can miss those of real films by about 2 eV either way. Silica's is 9.9 eV against a measured 8.9 (Afanas'ev and Stesmans, 2000), and MgO's barriers on GaN are 2.3 eV for holes and 0.1 for electrons, against a measured 1.2 and 2.8 (Supardan and colleagues, 2019)."], "quench_ps": 13.8, "partly_crystallised": false, "gap_ev": {"r2scan": 3.893, "hse06": 4.83, "dielectric_dependent_pbe0": 6.599, "dielectric_dependent_pbe0_with_vibrations": 6.425}, "cations": {"Al": {"anions_around": 4.273, "median_bond_angstrom": 1.823}, "B": {"anions_around": 2.909, "median_bond_angstrom": 1.387}}, "largest_force_left_ev_angstrom": 0.049, "structure_from_learned_potential": {"lattice_angstrom": [[11.63, 0.0, 0.0], [0.0, 11.63, 0.0], [0.0, 0.0, 11.63]], "sites_fractional": [["O", 0.9654, 0.842, 0.5079], ["Al", 0.3604, 0.1528, 0.3485], ["Al", 0.0598, 0.9907, 0.0215], ["B", 0.407, 0.758, 0.8872], ["N", 0.4442, 0.9667, 0.124], ["O", 0.8372, 0.2499, 0.2049], ["O", 0.1367, 0.6435, 0.2109], ["O", 0.1187, 0.6546, 0.5613], ["Al", 0.6679, 0.347, 0.6497], ["O", 0.3369, 0.3016, 0.6086], ["Al", 0.7867, 0.9339, 0.666], ["O", 0.4992, 0.1302, 0.3861], ["O", 0.7632, 0.64, 0.795], ["B", 0.0089, 0.1771, 0.9851], ["N", 0.0512, 0.0938, 0.8984], ["N", 0.5449, 0.0895, 0.9198], ["O", 0.544, 0.8331, 0.6059], ["B", 0.4425, 0.2794, 0.6597], ["Al", 0.6809, 0.4193, 0.9077], ["O", 0.0213, 0.054, 0.3141], ["O", 0.8474, 0.0075, 0.5446], ["O", 0.7168, 0.4623, 0.5581], ["B", 0.8498, 0.656, 0.1316], ["O", 0.1246, 0.7297, 0.0192], ["O", 0.2641, 0.114, 0.2361], ["Al", 0.2766, 0.6358, 0.2634], ["N", 0.1228, 0.3338, 0.5667], ["O", 0.3235, 0.4239, 0.8417], ["Al", 0.6405, 0.729, 0.5626], ["Al", 0.9361, 0.4275, 0.0232], ["Al", 0.4468, 0.0753, 0.7972], ["Al", 0.141, 0.7659, 0.8763], ["O", 0.8631, 0.9853, 0.2049], ["O", 0.2784, 0.1557, 0.0075], ["Al", 0.654, 0.4994, 0.4014], ["O", 0.4352, 0.9364, 0.7379], ["Al", 0.0259, 0.995, 0.7697], ["Al", 0.9789, 0.6907, 0.5035], ["N", 0.5651, 0.312, 0.923], ["Al", 0.8471, 0.2593, 0.8215], ["O", 0.6058, 0.5361, 0.2584], ["O", 0.6885, 0.216, 0.5736], ["Al", 0.1721, 0.4158, 0.8844], ["Al", 0.1768, 0.0167, 0.5268], ["Al", 0.6087, 0.6475, 0.7996], ["O", 0.1352, 0.9021, 0.8122], ["O", 0.0069, 0.4878, 0.3966], ["B", 0.5206, 0.6055, 0.2265], ["O", 0.2929, 0.0639, 0.8], ["Al", 0.2428, 0.2768, 0.482], ["O", 0.0312, 0.8682, 0.2205], ["O", 0.9093, 0.2051, 0.686], ["O", 0.191, 0.9404, 0.0787], ["Al", 0.6918, 0.027, 0.887], ["O", 0.1183, 0.2715, 0.3408], ["Al", 0.7805, 0.2465, 0.0539], ["B", 0.9076, 0.535, 0.3651], ["Al", 0.6184, 0.1997, 0.431], ["Al", 0.8229, 0.8828, 0.089], ["Al", 0.5724, 0.0295, 0.0694], ["O", 0.3469, 0.3125, 0.3711], ["Al", 0.3924, 0.4565, 0.356], ["O", 0.764, 0.79, 0.631], ["O", 0.795, 0.8727, 0.3956], ["O", 0.6868, 0.9976, 0.7453], ["O", 0.197, 0.9058, 0.423], ["O", 0.5006, 0.4941, 0.455], ["O", 0.0856, 0.0728, 0.6406], ["O", 0.2618, 0.1271, 0.4691], ["Al", 0.8307, 0.1652, 0.5365], ["Al", 0.2061, 0.1586, 0.8793], ["O", 0.7502, 0.1357, 0.3839], ["N", 0.9166, 0.5723, 0.0964], ["O", 0.3208, 0.7491, 0.4858], ["O", 0.6522, 0.3368, 0.374], ["Al", 0.1572, 0.8047, 0.1569], ["O", 0.9418, 0.9031, 0.0024], ["O", 0.1419, 0.5007, 0.7556], ["O", 0.5714, 0.5259, 0.8787], ["O", 0.0447, 0.1361, 0.0986], ["N", 0.7363, 0.1797, 0.9085], ["N", 0.7931, 0.7485, 0.1719], ["N", 0.1587, 0.2823, 0.7937], ["O", 0.6748, 0.1299, 0.1346], ["O", 0.4754, 0.1749, 0.6913], ["Al", 0.878, 0.7359, 0.7363], ["O", 0.5828, 0.613, 0.6491], ["Al", 0.7726, 0.7378, 0.3301], ["N", 0.5142, 0.3798, 0.6856], ["Al", 0.2586, 0.6189, 0.5196], ["Al", 0.7989, 0.319, 0.3369], ["O", 0.2687, 0.5444, 0.3887], ["O", 0.7744, 0.4012, 0.0248], ["Al", 0.067, 0.229, 0.6764], ["O", 0.2522, 0.9052, 0.6081], ["O", 0.4054, 0.5505, 0.23], ["O", 0.9014, 0.6548, 0.3747], ["O", 0.2997, 0.7774, 0.2132], ["O", 0.9082, 0.8982, 0.7502], ["B", 0.5022, 0.8407, 0.7138], ["Al", 0.7952, 0.5248, 0.6787], ["Al", 0.0749, 0.5962, 0.0807], ["O", 0.3266, 0.5282, 0.6183], ["Al", 0.0564, 0.5989, 0.6928], ["O", 0.0258, 0.7016, 0.8001], ["Al", 0.033, 0.3472, 0.4392], ["Al", 0.3084, 0.0442, 0.1022], ["Al", 0.4705, 0.4078, 0.8472], ["N", 0.7683, 0.3921, 0.771], ["N", 0.5068, 0.7626, 0.811], ["N", 0.9337, 0.2701, 0.9667], ["Al", 0.4291, 0.8111, 0.1345], ["Al", 0.7805, 0.1078, 0.2408], ["O", 0.8976, 0.2778, 0.4517], ["N", 0.9141, 0.6128, 0.6282], ["Al", 0.2378, 0.3982, 0.6863], ["N", 0.0905, 0.4631, 0.0036], ["B", 0.2609, 0.8467, 0.4998], ["B", 0.6065, 0.2008, 0.9138], ["B", 0.978, 0.9647, 0.2522], ["O", 0.6998, 0.9397, 0.0146], ["Al", 0.1134, 0.1549, 0.2456], ["Al", 0.2811, 0.9161, 0.7573], ["O", 0.4089, 0.7439, 1.0], ["O", 0.5264, 0.7182, 0.2037], ["B", 0.8724, 0.9042, 0.4752], ["Al", 0.4781, 0.51, 0.6031], ["O", 0.2953, 0.775, 0.8328], ["O", 0.677, 0.667, 0.4291], ["O", 0.8114, 0.4742, 0.3373]]}, "structure_after_r2scan": {"lattice_angstrom": [[11.677, -0.254, -0.275], [-0.254, 11.599, -0.067], [-0.275, -0.067, 11.31]], "sites_fractional": [["O", 0.9711, 0.8515, 0.5037], ["Al", 0.3546, 0.1501, 0.3589], ["Al", 0.0562, 0.9829, 0.0316], ["B", 0.4116, 0.761, 0.884], ["N", 0.4493, 0.9724, 0.1272], ["O", 0.8457, 0.248, 0.2117], ["O", 0.1393, 0.6662, 0.2339], ["O", 0.115, 0.6539, 0.5695], ["Al", 0.6659, 0.3462, 0.6521], ["O", 0.3305, 0.3048, 0.6118], ["Al", 0.7868, 0.9304, 0.6642], ["O", 0.4909, 0.1205, 0.3956], ["O", 0.7674, 0.6489, 0.8059], ["B", 0.0154, 0.1726, 0.9864], ["N", 0.058, 0.0888, 0.902], ["N", 0.5465, 0.0882, 0.9095], ["O", 0.5329, 0.8181, 0.5899], ["B", 0.4389, 0.2805, 0.6571], ["Al", 0.6901, 0.4228, 0.9143], ["O", 0.0287, 0.0523, 0.3361], ["O", 0.847, 0.0067, 0.5436], ["O", 0.7121, 0.4599, 0.5559], ["B", 0.8591, 0.6555, 0.1259], ["O", 0.1364, 0.7309, 0.0275], ["O", 0.2612, 0.1109, 0.2371], ["Al", 0.2807, 0.6605, 0.2974], ["N", 0.1207, 0.3386, 0.5698], ["O", 0.3305, 0.4283, 0.851], ["Al", 0.6375, 0.7237, 0.5569], ["Al", 0.9488, 0.4249, 0.0318], ["Al", 0.4464, 0.0713, 0.7808], ["Al", 0.1497, 0.7702, 0.8824], ["O", 0.8669, 0.9876, 0.2075], ["O", 0.2941, 0.1621, 0.0099], ["Al", 0.6466, 0.493, 0.3982], ["O", 0.4295, 0.9312, 0.7159], ["Al", 0.031, 0.9939, 0.7667], ["Al", 0.9762, 0.697, 0.5085], ["N", 0.573, 0.3115, 0.9251], ["Al", 0.8505, 0.2632, 0.8212], ["O", 0.5906, 0.5291, 0.2514], ["O", 0.6885, 0.2148, 0.5772], ["Al", 0.1802, 0.416, 0.8981], ["Al", 0.1487, 0.009, 0.5012], ["Al", 0.6135, 0.654, 0.8083], ["O", 0.1366, 0.8976, 0.801], ["O", 0.0007, 0.4886, 0.3863], ["B", 0.5148, 0.6111, 0.232], ["O", 0.2945, 0.0603, 0.7932], ["Al", 0.2318, 0.2776, 0.4787], ["O", 0.0392, 0.8903, 0.2014], ["O", 0.9105, 0.2064, 0.6871], ["O", 0.1978, 0.9419, 0.0694], ["Al", 0.6893, 0.0264, 0.8807], ["O", 0.1157, 0.2766, 0.3428], ["Al", 0.7893, 0.2419, 0.0542], ["B", 0.9019, 0.5374, 0.3594], ["Al", 0.6152, 0.1927, 0.4307], ["Al", 0.8185, 0.8807, 0.083], ["Al", 0.5724, 0.0312, 0.0632], ["O", 0.3433, 0.3081, 0.3722], ["Al", 0.3815, 0.4554, 0.3537], ["O", 0.7631, 0.7868, 0.6259], ["O", 0.7927, 0.8674, 0.3899], ["O", 0.6833, 0.9885, 0.7369], ["O", 0.1899, 0.9023, 0.3923], ["O", 0.4966, 0.4906, 0.4559], ["O", 0.0797, 0.0711, 0.6324], ["O", 0.2463, 0.1253, 0.4681], ["Al", 0.8278, 0.1659, 0.5389], ["Al", 0.2148, 0.155, 0.8799], ["O", 0.7435, 0.129, 0.386], ["N", 0.929, 0.5741, 0.0997], ["O", 0.2947, 0.7376, 0.4539], ["O", 0.6472, 0.3291, 0.3676], ["Al", 0.1699, 0.8153, 0.1659], ["O", 0.9312, 0.9028, 0.993], ["O", 0.1435, 0.5014, 0.7654], ["O", 0.5822, 0.5291, 0.8887], ["O", 0.0463, 0.1305, 0.1063], ["N", 0.7384, 0.1804, 0.9019], ["N", 0.7953, 0.7423, 0.1614], ["N", 0.1634, 0.2814, 0.8007], ["O", 0.6816, 0.1307, 0.13], ["O", 0.472, 0.1738, 0.6759], ["Al", 0.8826, 0.7383, 0.7455], ["O", 0.5907, 0.6101, 0.6541], ["Al", 0.7645, 0.7309, 0.3217], ["N", 0.515, 0.3798, 0.6891], ["Al", 0.247, 0.6082, 0.5257], ["Al", 0.7936, 0.3223, 0.3359], ["O", 0.2587, 0.5298, 0.3949], ["O", 0.7886, 0.3967, 0.0318], ["Al", 0.068, 0.2279, 0.6761], ["O", 0.2333, 0.8939, 0.587], ["O", 0.3961, 0.5703, 0.2453], ["O", 0.8977, 0.6569, 0.3736], ["O", 0.313, 0.7891, 0.2179], ["O", 0.9097, 0.8974, 0.7508], ["B", 0.496, 0.8351, 0.6999], ["Al", 0.7885, 0.5317, 0.6812], ["Al", 0.0872, 0.6008, 0.0965], ["O", 0.3301, 0.5346, 0.6286], ["Al", 0.053, 0.5962, 0.7024], ["O", 0.0269, 0.6993, 0.8122], ["Al", 0.0287, 0.3523, 0.4378], ["Al", 0.3153, 0.0472, 0.1028], ["Al", 0.4763, 0.4091, 0.856], ["N", 0.7732, 0.3976, 0.7751], ["N", 0.5064, 0.7639, 0.8048], ["N", 0.9426, 0.2659, 0.9701], ["Al", 0.4378, 0.8157, 0.1384], ["Al", 0.7835, 0.1061, 0.2437], ["O", 0.8931, 0.2812, 0.454], ["N", 0.9108, 0.6167, 0.6316], ["Al", 0.2384, 0.3991, 0.6955], ["N", 0.1036, 0.4627, 0.0223], ["B", 0.2452, 0.8419, 0.4753], ["B", 0.6106, 0.2014, 0.9087], ["B", 0.9814, 0.971, 0.2551], ["O", 0.6939, 0.9383, 0.0112], ["Al", 0.1174, 0.1552, 0.2516], ["Al", 0.2764, 0.9125, 0.7412], ["O", 0.4199, 0.7447, 0.9996], ["O", 0.5367, 0.7249, 0.2135], ["B", 0.8717, 0.9056, 0.4721], ["Al", 0.4772, 0.5094, 0.6068], ["O", 0.2976, 0.7785, 0.8303], ["O", 0.674, 0.6593, 0.4241], ["O", 0.8016, 0.4762, 0.3318]]}, "run_times": ["r²SCAN and HSE06 on the channel's crystal in our DFT code (4 atoms): 11 s on 16 vCPUs (Intel Xeon).", "melt, quench and vibrations of the glass with PET-MAD, 6 runs (130 atoms): 2,277 to 3,212 s each on 4 vCPUs (AMD EPYC).", "r²SCAN relaxation of the glass in our DFT code, 6 runs (130 atoms): 185 to 742 s each on 16 vCPUs (Intel Xeon).", "levels of the glass in our DFT code, once with HSE06 and twice with dielectric-dependent PBE0, 6 runs (130 atoms): 253 to 507 s each on 16 vCPUs (Intel Xeon).", "melt and quench of the insulator on the channel with PET-MAD, 10 runs (318 atoms): 1,314 to 1,953 s each on 16 vCPUs (AMD EPYC, Intel Xeon).", "r²SCAN relaxation of the stack in our DFT code, 10 runs (408 atoms): 375 to 2,450 s each on 16 vCPUs (Intel Xeon)."]}